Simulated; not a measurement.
{"formula": "C9H9N3O2S2", "space_group": "P-1", "property": "electric field gradients and quadrupole couplings", "method": {"name": "r²SCAN+rVV10", "program": "dft", "known_error": "In our tests on 74 crystals, 83 quadrupole couplings of various elements lay typically 10% from the measured ones, and within 25% four times in five, though small ones can be far off."}, "notes": ["The gradients are for atoms at rest. Vzz is the tensor's principal value of largest size. A coupling is the size of eQVzz/h, for the isotope's tabulated quadrupole moment Q (Stone, IAEA, INDC(NDS)-0833, 2021). A site's number counts its element's sites in the structure's order.", "Our tests had no ²H, and no ¹⁴N in a molecule. Where water or a CH₃, NH₃ or NH₄ group turns, a measured coupling is an average, and can be far smaller.", "The remaining notes are on the crystal's structure and ground state.", "In a crystal of molecules, the gap in r²SCAN+rVV10 was typically 35 to 45% narrower than by G₀W₀ in our tests."], "caution": "Some of these results are doubtful; see the notes after them.", "values": {"sites": {"C1": {"Vzz_1e21_V_per_m2": -2.5, "asymmetry": 0.11}, "C2": {"Vzz_1e21_V_per_m2": 2.88, "asymmetry": 0.15}, "C3": {"Vzz_1e21_V_per_m2": 1.48, "asymmetry": 0.21}, "C4": {"Vzz_1e21_V_per_m2": 3.05, "asymmetry": 0.21}, "C5": {"Vzz_1e21_V_per_m2": 3.41, "asymmetry": 0.03}, "C6": {"Vzz_1e21_V_per_m2": 1.5, "asymmetry": 0.85}, "C7": {"Vzz_1e21_V_per_m2": -2.16, "asymmetry": 0.18}, "C8": {"Vzz_1e21_V_per_m2": 3.07, "asymmetry": 0.19}, "C9": {"Vzz_1e21_V_per_m2": 3.01, "asymmetry": 0.09}, "H1": {"Vzz_1e21_V_per_m2": 2.91, "asymmetry": 0.06, "isotope": "2H", "quadrupole_coupling_size_MHz": 0.201, "highest_NQR_line_MHz": 0.154}, "H2": {"Vzz_1e21_V_per_m2": 2.74, "asymmetry": 0.02, "isotope": "2H", "quadrupole_coupling_size_MHz": 0.189, "highest_NQR_line_MHz": 0.143}, "H3": {"Vzz_1e21_V_per_m2": 2.81, "asymmetry": 0.07, "isotope": "2H", "quadrupole_coupling_size_MHz": 0.194, "highest_NQR_line_MHz": 0.149}, "H4": {"Vzz_1e21_V_per_m2": 2.78, "asymmetry": 0.03, "isotope": "2H", "quadrupole_coupling_size_MHz": 0.192, "highest_NQR_line_MHz": 0.146}, "H5": {"Vzz_1e21_V_per_m2": 2.89, "asymmetry": 0.06, "isotope": "2H", "quadrupole_coupling_size_MHz": 0.2, "highest_NQR_line_MHz": 0.152}, "H6": {"Vzz_1e21_V_per_m2": 2.78, "asymmetry": 0.04, "isotope": "2H", "quadrupole_coupling_size_MHz": 0.192, "highest_NQR_line_MHz": 0.146}, "H7": {"Vzz_1e21_V_per_m2": 2.86, "asymmetry": 0.06, "isotope": "2H", "quadrupole_coupling_size_MHz": 0.198, "highest_NQR_line_MHz": 0.152}, "H8": {"Vzz_1e21_V_per_m2": 2.6, "asymmetry": 0.22, "isotope": "2H", "quadrupole_coupling_size_MHz": 0.18, "highest_NQR_line_MHz": 0.145}, "H9": {"Vzz_1e21_V_per_m2": 2.88, "asymmetry": 0.06, "isotope": "2H", "quadrupole_coupling_size_MHz": 0.199, "highest_NQR_line_MHz": 0.153}, "O1": {"Vzz_1e21_V_per_m2": 12.0, "asymmetry": 0.15, "isotope": "17O", "quadrupole_coupling_size_MHz": 7.4, "highest_NQR_line_MHz": 2.21}, "O2": {"Vzz_1e21_V_per_m2": 11.4, "asymmetry": 0.15, "isotope": "17O", "quadrupole_coupling_size_MHz": 7.08, "highest_NQR_line_MHz": 2.11}, "N1": {"Vzz_1e21_V_per_m2": -8.91, "asymmetry": 0.71, "Vzz_axis": "at 39° to its shortest bond (to C)", "isotope": "14N", "quadrupole_coupling_size_MHz": 4.4, "highest_NQR_line_MHz": 4.09}, "N2": {"Vzz_1e21_V_per_m2": -7.44, "asymmetry": 0.8, "Vzz_axis": "at 89° to the line to its nearest atom, an H", "isotope": "14N", "quadrupole_coupling_size_MHz": 3.68, "highest_NQR_line_MHz": 3.5}, "N3": {"Vzz_1e21_V_per_m2": 6.98, "asymmetry": 0.1, "Vzz_axis": "at 32° to its shortest bond (to C)", "isotope": "14N", "quadrupole_coupling_size_MHz": 3.45, "highest_NQR_line_MHz": 2.67}, "S1": {"Vzz_1e21_V_per_m2": 17.6, "asymmetry": 0.79, "isotope": "33S", "quadrupole_coupling_size_MHz": 29.5, "highest_NQR_line_MHz": 16.2}, "S2": {"Vzz_1e21_V_per_m2": 3.98, "asymmetry": 0.1, "isotope": "33S", "quadrupole_coupling_size_MHz": 6.68, "highest_NQR_line_MHz": 3.35}}}, "structure": {"cell": {"a": 6.441, "b": 7.673, "c": 11.076, "alpha": 74.91, "beta": 85.05, "gamma": 74.43}, "sites": [["C", "2i", 0.0299, 0.3349, 0.3774], ["C", "2i", 0.1075, 0.2305, 0.9755], ["C", "2i", 0.1515, 0.6844, 0.6871], ["C", "2i", 0.1999, 0.1669, 0.8718], ["C", "2i", 0.2259, 0.2955, 0.0453], ["C", "2i", 0.323, 0.3009, 0.5146], ["C", "2i", 0.4126, 0.1716, 0.8389], ["C", "2i", 0.4677, 0.7625, 0.0926], ["C", "2i", 0.4384, 0.2975, 0.012], ["H", "2i", 0.0568, 0.7735, -0.0038], ["H", "2i", 0.1006, 0.8056, 0.7269], ["H", "2i", 0.1092, 0.1143, 0.8176], ["H", "2i", 0.2079, 0.5581, 0.761], ["H", "2i", 0.1544, 0.3424, 0.1271], ["H", "2i", 0.2841, 0.7069, 0.6218], ["H", "2i", 0.3029, 0.7617, 0.1211], ["H", "2i", 0.3581, 0.5575, 0.4059], ["H", "2i", 0.4685, 0.657, 0.9309], ["O", "2i", 0.232, 0.9477, 0.2765], ["O", "2i", 0.4465, 0.947, 0.6932], ["N", "2i", 0.1165, 0.4742, 0.3414], ["N", "2i", 0.2788, 0.4531, 0.4185], ["N", "2i", 0.4797, 0.2749, 0.5914], ["S", "2i", 0.1455, 0.1667, 0.51], ["S", "2i", 0.4613, 0.9075, 0.2917]], "relaxed_in": "r²SCAN+rVV10", "starting_structure": "a measured one from the Crystallography Open Database"}, "ground_state": {"method": "r²SCAN+rVV10", "program": "dft", "energy_above_hull_meV_per_atom": 266, "magnetic_order": "none"}, "notes_on_the_results": {"notes": ["By Löwdin's projections, N1's p orbital along the axis of Vzz holds 1.54 electrons, and the two across it 1.11 each on average; N2's p orbital along the axis of Vzz holds 1.53 electrons, and the two across it 1.18 each on average; N3's p orbital along the axis of Vzz holds 1.15 electrons, and the two across it 1.52 each on average. These counts move charge from anions to cations, so they compare only between sites with like neighbours, and to about 0.03 electron. In our tests such counts followed large changes of a gradient, but not always those of about 10%.", "Where the asymmetry is near 1, Vzz's sign and axis say little.", "The remaining notes are on the crystal's structure and ground state.", "Its volume ends 7% smaller than in the measured structure from which it began. The calculation leaves out thermal and zero-point expansion."]}, "run_times": {"this_property": ["r²SCAN+rVV10 single point with electric field gradients (50 atoms, 90 k-points): 23 s on 16 vCPUs (Intel Xeon).", "r²SCAN+rVV10 single point (50 atoms, 90 k-points): 30 s on 16 vCPUs (AMD EPYC).", "Together these used 14 vCPU-minutes."]}}